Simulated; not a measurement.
{"material": "amorphous Ga₂Hf₂O₇ on GaAs", "family": "amorphous insulators on silicon, germanium and other cubic channels", "design": {"channel": "GaAs", "host": "Ga", "guest": "Hf", "share": 0.5, "nitrogen": 0}, "what": "one cell of amorphous Ga₂Hf₂O₇", "formula": "Ga20Hf20O70", "method": "Quenched from the melt with the learned potential PET-MAD, which also gave the vibrations, and relaxed with its cell in r²SCAN (our DFT code). The gap with vibrations is from one snapshot, so its difference from the gap at rest is noisy. A gap is at Γ. It passes over one filled level for every 20 anions, and up to as many empty ones that are spread over fewer than ten atoms. The optical permittivity is from r²SCAN in VASP.", "check_against_measurements": {"summary": "This method failed its check, against internal photoemission from one group on 12 channels and photoemission from seven groups on silicon. Between channels, a change in the insulator's conduction edge over the channel's valence edge was 0.68 eV off (root mean square), where 0.5 was allowed and predicting no change gives 0.70. A change of insulator was 0.69 eV off for electrons, against 0.64, and 0.87 for holes, against 0.92. Without silica, both were about twice as far off as predicting no change. Against internal photoemission, the conduction edges of insulators other than silica lay 0.5 eV too low on silicon, on average, and 0.5 eV too high on germanium. Barriers for holes were 0.7 eV too high on average, and Al₂O₃'s and HfO₂'s on silicon 0.9 to 2.3 eV too high. Nine of the alloy channels weren't compared, SiGe among them. The channel's gap, which the barrier for electrons subtracts, is unchecked, as are the density, the permittivity and the bonds.", "properties": {}}, "caveats": ["By our own rule, a cell is partly crystallised if its cations' strongest Bragg peak is over half a perfect crystal's. Glassy ones have 0.15 to 0.4 of it, and some lie between.", "The hybrid's gaps of these glasses can miss those of real films by about 2 eV either way. Silica's is 9.9 eV against a measured 8.9 (Afanas'ev and Stesmans, 2000)."], "quench_ps": 14.4, "partly_crystallised": false, "density_g_cm3": 6.881, "optical_permittivity_zz": 3.653, "gap_ev": {"r2scan": 3.673, "hse06": 4.74, "dielectric_dependent_pbe0": 5.704, "dielectric_dependent_pbe0_with_vibrations": 5.408}, "cations": {"Ga": {"anions_around": 4.4, "median_bond_angstrom": 1.878}, "Hf": {"anions_around": 6.3, "median_bond_angstrom": 2.111}}, "largest_force_left_ev_angstrom": 0.021, "structure_from_learned_potential": {"lattice_angstrom": [[11.433, 0.0, 0.0], [0.0, 11.433, 0.0], [0.0, 0.0, 11.433]], "sites_fractional": [["Hf", 0.5209, 0.291, 0.656], ["O", 0.8275, 0.6867, 0.0924], ["O", 0.7301, 0.756, 0.313], ["Hf", 0.806, 0.6458, 0.4373], ["Ga", 0.4653, 0.5899, 0.2859], ["Hf", 0.0341, 0.0074, 0.1509], ["O", 0.7809, 0.2566, 0.4705], ["Ga", 0.8052, 0.8217, 0.1869], ["Ga", 0.0638, 0.749, 0.2901], ["O", 0.7602, 0.4858, 0.5034], ["Ga", 0.8973, 0.4158, 0.8815], ["O", 0.8795, 0.0987, 0.1596], ["O", 0.2388, 0.5319, 0.0331], ["Ga", 0.1238, 0.509, 0.9088], ["Ga", 0.2339, 0.6021, 0.191], ["Ga", 0.2949, 0.0215, 0.0946], ["O", 0.6748, 0.8798, 0.1114], ["O", 0.9748, 0.6544, 0.3984], ["Ga", 0.1099, 0.594, 0.4861], ["O", 0.0473, 0.3727, 0.8191], ["O", 0.3217, 0.8231, 0.5059], ["O", 0.1862, 0.2126, 0.5229], ["O", 0.6046, 0.4779, 0.6787], ["Hf", 0.2692, 0.0494, 0.8321], ["O", 0.1141, 0.707, 0.5973], ["O", 0.5901, 0.831, 0.767], ["Ga", 0.1332, 0.0811, 0.4383], ["O", 0.3507, 0.1216, 0.9798], ["O", 0.1053, 0.9489, 0.5325], ["O", 0.5025, 0.808, 0.9784], ["O", 0.5702, 0.6407, 0.169], ["O", 0.895, 0.0819, 0.5151], ["O", 0.834, 0.8297, 0.4947], ["O", 0.8458, 0.3499, 0.7013], ["Hf", 0.676, 0.3815, 0.3891], ["Hf", 0.818, 0.191, 0.6368], ["O", 0.5724, 0.0349, 0.8766], ["O", 0.1712, 0.1867, 0.7816], ["O", 0.3474, 0.4913, 0.2359], ["O", 0.4304, 0.346, 0.0296], ["Ga", 0.6734, 0.3279, 0.1356], ["O", 0.531, 0.5394, 0.42], ["O", 0.6589, 0.945, 0.5928], ["O", 0.0194, 0.0902, 0.326], ["Hf", 0.5105, 0.8132, 0.156], ["Hf", 0.662, 0.8922, 0.9305], ["O", 0.1769, 0.096, 0.159], ["O", 0.3545, 0.3321, 0.6118], ["Hf", 0.3237, 0.8812, 0.3463], ["O", 0.2906, 0.0471, 0.4018], ["Ga", 0.4097, 0.3505, 0.194], ["O", 0.6506, 0.7173, 0.5344], ["O", 0.3708, 0.9396, 0.7326], ["Ga", 0.5437, 0.5979, 0.5678], ["O", 0.7953, 0.0146, 0.9404], ["O", 0.1892, 0.639, 0.3516], ["Hf", 0.5318, 0.0176, 0.6942], ["O", 0.4658, 0.1132, 0.5618], ["O", 0.9036, 0.897, 0.6924], ["O", 0.7281, 0.0155, 0.34], ["O", 0.6529, 0.2006, 0.0414], ["O", 0.1225, 0.4576, 0.5671], ["O", 0.126, 0.9326, 0.7837], ["Ga", 0.9787, 0.6675, 0.0279], ["O", 0.5117, 0.853, 0.3418], ["O", 0.7611, 0.5252, 0.297], ["O", 0.9275, 0.1188, 0.7592], ["O", 0.8829, 0.2697, 0.9491], ["O", 0.5634, 0.3843, 0.237], ["Ga", 0.1534, 0.8114, 0.9056], ["Hf", 0.6616, 0.8832, 0.4256], ["Hf", 0.6192, 0.4845, 0.8774], ["Hf", 0.1891, 0.3422, 0.6714], ["O", 0.7963, 0.8109, 0.8541], ["O", 0.1641, 0.8782, 0.2706], ["Ga", 0.3554, 0.4661, 0.9458], ["Hf", 0.8446, 0.1392, 0.3427], ["O", 0.2563, 0.4433, 0.8199], ["Ga", 0.8113, 0.1484, 0.0243], ["O", 0.441, 0.6599, 0.6664], ["Ga", 0.0223, 0.2061, 0.8625], ["O", 0.2661, 0.7485, 0.7995], ["O", 0.9778, 0.5016, 0.9948], ["O", 0.5434, 0.3102, 0.4843], ["Ga", 0.9471, 0.934, 0.5441], ["Hf", 0.3582, 0.2068, 0.4596], ["O", 0.6931, 0.4607, 0.042], ["Ga", 0.7207, 0.5809, 0.1555], ["O", 0.653, 0.1676, 0.6874], ["O", 0.8373, 0.6434, 0.6343], ["O", 0.4031, 0.9513, 0.1816], ["O", 0.0759, 0.6682, 0.8939], ["O", 0.7821, 0.5218, 0.8326], ["O", 0.563, 0.3303, 0.8392], ["O", 0.4257, 0.1662, 0.7735], ["Hf", 0.2121, 0.8324, 0.6364], ["O", 0.3653, 0.2422, 0.2937], ["O", 0.472, 0.5773, 0.8995], ["O", 0.2544, 0.9237, 0.9695], ["Hf", 0.7576, 0.796, 0.6735], ["Hf", 0.4357, 0.7411, 0.8135], ["Ga", 0.7826, 0.4926, 0.6628], ["O", 0.767, 0.2834, 0.2566], ["O", 0.9475, 0.8642, 0.2353], ["O", 0.0877, 0.6679, 0.1504], ["Hf", 0.5032, 0.1903, 0.9337], ["O", 0.0286, 0.0775, 0.9667], ["O", 0.3651, 0.7172, 0.2263], ["O", 0.0107, 0.8556, 0.9978], ["Hf", 0.9407, 0.9533, 0.8566]]}, "structure_after_r2scan": {"lattice_angstrom": [[11.527, 0.168, -0.083], [0.168, 11.27, -0.01], [-0.083, -0.01, 11.305]], "sites_fractional": [["Hf", 0.5176, 0.2944, 0.653], ["O", 0.825, 0.7112, 0.0988], ["O", 0.7261, 0.7518, 0.3142], ["Hf", 0.8101, 0.6383, 0.4348], ["Ga", 0.4744, 0.5732, 0.272], ["Hf", 0.0382, 0.0108, 0.1507], ["O", 0.7644, 0.2439, 0.4656], ["Ga", 0.7961, 0.8523, 0.2081], ["Ga", 0.0617, 0.7577, 0.2911], ["O", 0.7557, 0.4816, 0.5109], ["Ga", 0.8847, 0.4274, 0.9281], ["O", 0.873, 0.0911, 0.1576], ["O", 0.2381, 0.5366, 0.0313], ["Ga", 0.115, 0.5107, 0.9167], ["Ga", 0.2362, 0.6078, 0.1914], ["Ga", 0.2911, 0.029, 0.1029], ["O", 0.666, 0.8932, 0.1169], ["O", 0.9773, 0.6482, 0.3921], ["Ga", 0.112, 0.5984, 0.4834], ["O", 0.0301, 0.3833, 0.8456], ["O", 0.3223, 0.824, 0.5129], ["O", 0.1883, 0.2091, 0.519], ["O", 0.5828, 0.47, 0.6744], ["Hf", 0.2662, 0.0504, 0.8357], ["O", 0.1108, 0.708, 0.6004], ["O", 0.6001, 0.8282, 0.769], ["Ga", 0.1332, 0.0794, 0.4334], ["O", 0.3495, 0.1201, 0.982], ["O", 0.1051, 0.9453, 0.5275], ["O", 0.5077, 0.8081, 0.978], ["O", 0.5746, 0.6403, 0.1634], ["O", 0.8919, 0.0718, 0.5097], ["O", 0.8351, 0.8222, 0.4948], ["O", 0.8901, 0.3299, 0.6607], ["Hf", 0.6694, 0.3811, 0.3903], ["Hf", 0.8167, 0.1803, 0.6305], ["O", 0.576, 0.0343, 0.8811], ["O", 0.1639, 0.1908, 0.7805], ["O", 0.3396, 0.4865, 0.2451], ["O", 0.4216, 0.3463, 0.0264], ["Ga", 0.6704, 0.3425, 0.1297], ["O", 0.5379, 0.5401, 0.4166], ["O", 0.6684, 0.9464, 0.5979], ["O", 0.0162, 0.1013, 0.3242], ["Hf", 0.511, 0.8147, 0.1564], ["Hf", 0.6689, 0.8875, 0.934], ["O", 0.1715, 0.1109, 0.1579], ["O", 0.3504, 0.3286, 0.6037], ["Hf", 0.3188, 0.8652, 0.3461], ["O", 0.288, 0.0397, 0.3971], ["Ga", 0.4034, 0.3463, 0.1903], ["O", 0.6586, 0.7134, 0.539], ["O", 0.3771, 0.9349, 0.745], ["Ga", 0.5461, 0.5995, 0.5655], ["O", 0.7957, 0.0123, 0.9396], ["O", 0.1962, 0.6634, 0.3577], ["Hf", 0.5357, 0.0163, 0.6984], ["O", 0.4649, 0.1, 0.5582], ["O", 0.91, 0.8931, 0.692], ["O", 0.7359, 0.9943, 0.3292], ["O", 0.6452, 0.2055, 0.0452], ["O", 0.1183, 0.4584, 0.5614], ["O", 0.1287, 0.9327, 0.7854], ["Ga", 0.9752, 0.6883, 0.0346], ["O", 0.5077, 0.8498, 0.3493], ["O", 0.7639, 0.521, 0.2942], ["O", 0.9252, 0.1154, 0.7627], ["O", 0.8694, 0.2693, 0.9525], ["O", 0.5555, 0.3996, 0.2294], ["Ga", 0.1577, 0.8086, 0.9109], ["Hf", 0.6568, 0.8779, 0.4323], ["Hf", 0.6163, 0.4849, 0.8548], ["Hf", 0.1902, 0.3389, 0.6642], ["O", 0.8065, 0.8042, 0.8569], ["O", 0.1608, 0.8882, 0.2594], ["Ga", 0.3518, 0.4716, 0.9372], ["Hf", 0.8395, 0.1331, 0.3377], ["O", 0.2473, 0.4411, 0.816], ["Ga", 0.7992, 0.1478, 0.0259], ["O", 0.4474, 0.6714, 0.6638], ["Ga", 0.0142, 0.214, 0.8629], ["O", 0.2673, 0.7424, 0.8044], ["O", 0.9717, 0.5189, 0.0218], ["O", 0.536, 0.3048, 0.4778], ["Ga", 0.9504, 0.9228, 0.5397], ["Hf", 0.3602, 0.1973, 0.4534], ["O", 0.7078, 0.4691, 0.0315], ["Ga", 0.7307, 0.5944, 0.1543], ["O", 0.6509, 0.1715, 0.6864], ["O", 0.8591, 0.6373, 0.6301], ["O", 0.3967, 0.9474, 0.1867], ["O", 0.0696, 0.6721, 0.8957], ["O", 0.7856, 0.498, 0.8138], ["O", 0.5613, 0.329, 0.8432], ["O", 0.4243, 0.167, 0.7725], ["Hf", 0.2113, 0.8294, 0.6397], ["O", 0.3779, 0.2262, 0.2837], ["O", 0.4705, 0.5768, 0.8957], ["O", 0.2521, 0.9253, 0.9754], ["Hf", 0.7691, 0.7896, 0.6768], ["Hf", 0.4371, 0.7511, 0.8133], ["Ga", 0.8369, 0.4798, 0.6556], ["O", 0.7565, 0.2817, 0.2534], ["O", 0.9455, 0.8736, 0.2472], ["O", 0.0905, 0.674, 0.1536], ["Hf", 0.4985, 0.1905, 0.936], ["O", 0.0293, 0.0818, 0.9662], ["O", 0.3689, 0.7121, 0.22], ["O", 0.015, 0.8613, 0.0065], ["Hf", 0.944, 0.9553, 0.8569]]}, "run_times": ["r²SCAN and HSE06 on the channel's crystal in our DFT code (8 atoms): 46 s on 16 vCPUs (Intel Xeon).", "melt, quench and vibrations of the glass with PET-MAD, 6 runs (110 atoms): 1,076 to 1,685 s each on 4 vCPUs (Intel Xeon).", "r²SCAN relaxation of the glass in our DFT code, 6 runs (110 atoms): 216 to 539 s each on 16 vCPUs (AMD EPYC).", "levels of the glass in our DFT code, once with HSE06 and twice with dielectric-dependent PBE0, 6 runs (110 atoms): 463 to 854 s each on 16 vCPUs (AMD EPYC, Intel Xeon).", "melt and quench of the insulator on the channel with PET-MAD, 10 runs (243 atoms): 553 to 1,423 s each on 16 vCPUs (AMD EPYC, Intel Xeon).", "r²SCAN relaxation of the stack in our DFT code, 10 runs (243 atoms): 373 to 686 s each on 16 vCPUs (AMD EPYC, Intel Xeon)."]}